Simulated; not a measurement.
{"formula": "Ca3PBr3", "space_group": "I4_132", "property": "refractive index and optical absorption", "method": {"name": "r²SCAN+rVV10 by independent particles, moved to HSE06's gap, without excitons, local fields, phonons or spin–orbit coupling", "program": "our DFT code", "known_error": "In our tests on 54 crystals with direct gaps over 1.2 eV, it missed the refractive index measured below the gap by 3% on average, while Abbe numbers were about a quarter too high, and absorption near the edge was often only half the measured."}, "notes": ["The onsets share the error of HSE06's gap. In our tests on 150 semiconductors to which it gave 1 to 4 eV, HSE06 missed the measured gap by 0.3 eV on average, and was up to about 1 eV too narrow in ionic ones.", "The remaining notes are on the crystal's structure and ground state.", "The gap in r²SCAN+rVV10 is typically 20 to 30% too narrow, by our tests."], "structure": {"cell": {"a": 11.709}, "sites": [["Ca", "24g", 0.125, 0.1159, 0.3659], ["P", "8a", 0.125, 0.125, 0.125], ["Br", "24h", 0.125, 0.3772, 0.8728]], "relaxed_in": "r²SCAN+rVV10", "starting_structure": "a guess, made by putting other elements into another crystal's structure, and relaxing or resizing it with learned potentials"}, "values": {"refractive_index_at_long_wavelengths": 2.05, "electronic_permittivity": 4.22, "refractive_index_at_589_nm": 2.17, "abbe_number": 11, "onset_of_direct_absorption_at_1_per_μm_eV": 3.01, "onset_above_band_gap_eV": 0.13, "onset_of_direct_absorption_at_10_per_μm_eV": 3.47, "direct_absorption_at_589_nm_per_μm": 0, "efficiency_of_an_ideal_solar_cell_0.5_μm_thick_by_direct_absorption_percent": 4.4}, "ground_state": {"method": "r²SCAN+rVV10", "program": "our DFT code", "energy_above_hull_meV_per_atom": 0, "magnetic_order": "none"}, "notes_on_the_results": {"notes": ["Every transition is moved up by 0.56 eV, which makes the least direct gap 2.93 eV, as in HSE06. The band gap in HSE06 is 2.88 eV, and without phonons nothing is absorbed between the two.", "The transition across r²SCAN+rVV10's least direct gap, at Γ, is weak: its Kane energy 2|p|²/m is 0.14 eV, as a mean over polarisations. Several states lie at each end, and the Kane energy is summed over those at one end. The first transition at that point whose mean Kane energy is 1 eV or more lies 0.65 eV higher.", "Up to 10 eV, the mean ε₂, smoothed by 0.1 eV, has peaks of 3.1 at 4.0 eV, 3.6 at 5.6 eV, 5.1 at 8.1 eV and 4.9 at 8.9 eV.", "Sunlight (AM1.5G) offers 2.6 mA/cm² above the band gap of 2.88 eV, of which a film 500 nm thick on a mirror, with no reflection at its front, absorbs 1.9. With only the radiative loss of a perfect absorber with that gap, a film's efficiency would be 4.4%.", "The remaining notes are on the crystal's structure and ground state.", "An estimate puts this formula's other structure higher. It rests on a stored DFT result in ABINIT's r²SCAN, shifted by a fit to the scale of our DFT code's r²SCAN+rVV10. Only the shift depends on a structure that a learned potential relaxed."]}, "run_times": {"this_property": ["Our DFT code, HSE06 single point with band energies (28 atoms, 3×3×3 k-mesh, bands at 3 k-points): 77 s on 32 vCPUs (Intel Xeon).", "Our DFT code, r²SCAN+rVV10 single point with independent-particle optics (28 atoms, 3×3×3 k-mesh, 314 bands, k·p interpolation between the k-points): 7.5 min on 4 vCPUs (Intel Xeon).", "Our DFT code, r²SCAN+rVV10 single point with independent-particle optics (28 atoms, 3×3×3 k-mesh, 1 k-point for the optics, 112 empty bands): 4.2 min on 4 vCPUs (Intel Xeon).", "Together these used 88 vCPU-minutes."]}}